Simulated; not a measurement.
{"formula": "Ti5NbNi4", "space_group": "P4/mmm", "property": "optical response and colour of a metal", "method": {"name": "r²SCAN", "program": "dft", "known_error": "In our tests on 21 metals, its reflectance near 633 nm missed the measured one by 4 percentage points in the median, but by 19 to 28 in copper, TiN and AuAl₂, and in an earlier test by 38 in VN."}, "notes": ["The spectrum is that of independent particles, without local fields or spin–orbit coupling. The free electrons' damping isn't calculated, but taken as 0.1 eV. The transitions between bands are smeared by 0.1 eV, and their lifetimes, which would smooth peaks and dips, are left out.", "A reflectance is a flat surface's at normal incidence, and the colour is that of its mirror reflection in daylight. They and ε are means over polarisations. The film is free-standing and has that mean ε, and the sunlight is AM1.5G. The sphere is far smaller than the wavelength, and a value for a range is a mean over photon energy. The dip is the lowest clear local minimum from 390 to 750 nm, and its place is only rough.", "These are the figures of the magnetic order that is given, and can change much with that order. The plasma energy and colour can be far off if the moments are false.", "The lowest plasmon is taken as the first energy at which ε₁ rises through zero with an ε₂ under 2, or under 5 if that zero is sharp. The strongest peak of energy loss can lie far higher. Over 8 eV ε₁ often grazes zero, so the plasmon can be many eV wide, and another zero could have counted. Its energy hasn't been tested against measurement.", "The remaining notes are on the crystal's structure and ground state.", "r²SCAN can give a metal moments that are too large, or that the real one lacks, and can choose the wrong order."], "caution": "The crystal's structure or ground state is in some doubt; see the notes after the results.", "structure": {"cell": {"a": 2.928, "c": 16.651}, "sites": [["Ti", "1a", 0, 0, 0], ["Ti", "2g", 0, 0, 0.1886], ["Ti", "2g", 0, 0, 0.3773], ["Nb", "1d", 0.5, 0.5, 0.5], ["Ni", "2h", 0.5, 0.5, 0.085], ["Ni", "2h", 0.5, 0.5, 0.2917]], "relaxed_in": "r²SCAN", "starting_structure": "a calculated one from the Alexandria database"}, "values": {"unscreened_plasma_energy_of_free_electrons_eV": 3.72, "least_unscreened_plasma_energy_over_polarisations_eV": 2.37, "polarisation_of_plasmon_and_onset": "across c", "lowest_plasmon_eV": 16.19, "interband_onset_eV": null, "reflectance_percent": {"450 nm": 49, "550 nm": 47, "633 nm": 54, "650 nm": 54}, "permittivity_at_633_nm": {"ε1": -2.1, "ε2": 17}, "dip_in_reflectance": {"wavelength_nm": 540, "reflectance_percent": 46}, "interband_ε2": {"0.5 eV": 94, "0.75 eV": 67, "1 eV": 51, "1.25 eV": 34, "1.5 eV": 23, "2 eV": 16, "3 eV": 19, "5 eV": 11}, "plasmonic_quality_−ε1/ε2_at_633_nm": 0.12, "colour_CIELAB": {"L*": 75, "a*": 5, "b*": -1, "C*": 5}, "sunlight_absorbed_by_an_opaque_piece_percent": 39, "daylight_through_a_10_nm_film_percent": 28, "width_of_hyperbolic_range_eV": 0.0, "absorption_of_a_small_sphere_in_water_um2_per_um3": {"400 to 700 nm": 14, "700 to 1350 nm": 4.9}, "mean_interband_ε2_from_800_to_2500_nm": 51}, "ground_state": {"method": "r²SCAN", "program": "dft", "energy_above_hull_meV_per_atom": 63, "magnetic_order": "antiferromagnetic", "kind_of_order_is_decided_in_this_method": false}, "notes_on_the_results": {"notes": ["The free electrons' plasma energy is 3.72 eV (4.2 across c and 2.4 along c). The plasmon is given for light polarised across c, where the crystal conducts best. That polarisation's ε₁ first rises through zero at 2.14 eV, but with an ε₂ of 15 that is too damped to count as a plasmon. The lowest zero that is sharp, or has little loss, is the plasmon at 16.19 eV.", "Up to 8 eV, the mean ε₂ of the transitions between bands has a local peak of 19 at 2.9 eV. For light polarised across c, the ε₂ of the transitions between bands is already over 1 at 0.3 eV, the lowest energy that is looked at, so no onset is given. A clear window, in which it stays under 1 just above the plasmon, is looked for only where the plasmon lies under 5 eV.", "The absorption of a small sphere of it in water has no strong, clear peak between 0.5 and 5 eV, but rises to 39 μm² per μm³ by 5 eV. The sphere's plasmon needs ε₁ near −3.5 and a small ε₂.", "From 3.15 eV to 3.53 eV, ε₁ is negative for one polarisation and positive for another, and that is the widest of several such stretches. But to count as hyperbolic it has to be larger in size than ε₂ in both, and no such range is 0.05 eV wide. Within that stretch it comes nearest at 3.47 eV, where ε is −1.2 + 18i across c and 1.4 + 19i along c.", "The remaining notes are on the crystal's structure and ground state.", "The magnetic order is undecided, since the lowest states are too close to rank with confidence."]}, "run_times": {"this_property": ["r²SCAN single point with independent-particle optics (10 atoms, 576 k-points, 288-point k-mesh for the optics, 171 bands, k·p interpolation between the k-points, spin-polarised): 4.9 min on 4 vCPUs (AMD EPYC)."]}}